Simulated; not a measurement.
{"formula": "LaMgNi4", "space_group": "F-43m", "property": "pair of antisites", "of": {"defect": "La and Mg on each other's sites", "charge": 0}, "method": {"name": "r²SCAN supercell, relaxed in a fixed cell", "program": "dft", "known_error": "It wasn't checked against measurement; in our tests larger cells changed it by up to 0.52 eV, and may change it by more where the two atoms aren't neighbours or leave their sites."}, "notes": ["Two nearby atoms of unlike elements, from among La, Mg and Ni, were exchanged in a ferromagnetic supercell of 48 atoms that repeats every 10.0 Å, and all atoms were relaxed in the fixed cell."], "caution": "The crystal's structure or ground state is in some doubt; see the notes after the results.", "values": {"energy_to_exchange_two_nearby_atoms_eV": 0.4}, "structure": {"cell": {"a": 7.08}, "sites": [["La", "4a", 0, 0, 0], ["Mg", "4c", 0.25, 0.25, 0.25], ["Ni", "16e", 0.6231, 0.6231, 0.6231]], "relaxed_in": "r²SCAN", "starting_structure": "a calculated one from the Materials Project"}, "ground_state": {"method": "r²SCAN", "program": "dft", "energy_above_hull_meV_per_atom": 0, "magnetic_order": "ferromagnetic", "kind_of_order_is_decided_in_this_method": false}, "notes_on_the_results": {"notes": ["The cheapest pair is La–Mg (3.07 Å), whose exchange takes 0.40 eV.", "The mean distance to the atoms that were nearest to each site goes from 2.97 to 2.89 Å with Mg on La's site (3 Mg, 1 La and 12 Ni, which end at 2.73 to 3.09 Å) and from 2.96 to 3.03 Å with La on Mg's site (1 Mg, 3 La and 12 Ni, which end at 2.89 to 3.17 Å).", "It changes the crystal's net moment by −1.44 μB.", "A learned potential (PET-OMat) gave DFT its first guess, and found no other low minimum by pushing the atoms around this pair, leaving aside any in which it goes back. Further pairs were relaxed only with that potential, which puts Mg–Ni (2.93 Å) and La–Ni (2.94 Å) higher, though it can misrank them.", "The remaining notes are on the crystal's structure and ground state.", "The magnetic order is undecided, since the lowest states are too close to rank with confidence. DFT often gives a metal weak moments that the real one lacks, so this one's may not be real."]}, "run_times": {"this_property": ["The learned potential PET-OMat, relaxations of a supercell with an antisite pair (48 atoms, 3 defect positions): 34 s on 16 vCPUs (AMD EPYC).", "r²SCAN relaxation in a fixed cell, 2 runs (48 atoms, 3×3×3 k-mesh, spin-polarised, 4 steps): 65 to 75 s each on 16 vCPUs.", "r²SCAN single point, 2 runs (6 atoms, spin-polarised): 10 s (6×6×6 k-mesh) and 27 s (12×12×12 k-mesh) on 4 vCPUs (AMD EPYC).", "r²SCAN single point (48 atoms, 6×6×6 k-mesh, spin-polarised): 3.7 min on 16 vCPUs (AMD EPYC).", "Together these used 1.8 vCPU-hours.", "Its runs, timed or not, include those on the perfect crystal."]}}